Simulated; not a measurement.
{"series": "Atoms on a site of W, beside an adatom of H, in monolayer WS₂", "what_changes": "what is put in", "about": "These values are gathered from the members' own records, and the series may have further members that aren't given here. A pair of members is compared in the methods that have both. The methods disagree on it if two put it in opposite orders, each by more than any stated margin, and it's otherwise too close to tell if one is within that margin. Signs are counted likewise. A percentage is null where the mean size is within the margin. Agreement between methods doesn't show that they're right.", "quantities": [{"quantity": "the neutral defect's formation energy, with every element from its own phase, in eV", "methods_and_checks": ["Plane-wave DFT, of single defects or pairs in free-standing monolayers, in cells of 72 to 252 sites at Γ, with no spin–orbit coupling. Each charge's lowest shape and spin was searched for, and charged cells are corrected to a lone defect. HSE06, r²SCAN+rVV10 and rev-vdW-DF2 are relaxed on their own lattices. The screened hybrid, whose exact exchange follows the sheet's screening, is a single point on HSE06's structure. X_Y is X on a site of Y, v a vacancy, ad an adatom and i an interstitial. The levels missed their lab check, by about 15% of the gap against 12 that were measured on substrates, and ordered those no better than chance. HSE06's type of doping was right in 24 of 26 cases. No formation energy was checked against a measurement."], "members": [{"member": "v_W–H_ad", "HSE06": 6.88, "r²SCAN+rVV10": 6.3, "rev-vdW-DF2": 6.11}, {"member": "Al_W–H_ad", "HSE06": 3.13, "r²SCAN+rVV10": 2.88, "rev-vdW-DF2": 3.03}, {"member": "Si_W–H_ad", "HSE06": 3.91, "r²SCAN+rVV10": 3.68, "rev-vdW-DF2": 3.71}, {"member": "Sc_W–H_ad", "note": "At the charge 0 the same atoms were 0.4 eV lower as another defect, in HSE06, which isn't counted.", "HSE06": 0.63, "r²SCAN+rVV10": 0.27, "rev-vdW-DF2": 0.49}, {"member": "Ti_W–H_ad", "note": "At the charge 0 the same atoms were 0.3 eV lower as another defect, in HSE06, which isn't counted.", "HSE06": -0.04, "r²SCAN+rVV10": -0.2, "rev-vdW-DF2": 0.03}, {"member": "V_W–H_ad", "note": "Its reservoir is a metal that HSE06 suits poorly. At the charge 0 the same atoms were 0.1 eV lower as another defect, in HSE06, which isn't counted.", "HSE06": 0.2, "r²SCAN+rVV10": 0.18, "rev-vdW-DF2": 0.33}, {"member": "Cr_W–H_ad", "note": "Its reservoir is a metal that HSE06 suits poorly.", "HSE06": 2.21, "r²SCAN+rVV10": 1.71, "rev-vdW-DF2": 1.72}, {"member": "Mn_W–H_ad", "note": "Its reservoir is a metal that HSE06 suits poorly.", "HSE06": 2.89, "r²SCAN+rVV10": 2.26, "rev-vdW-DF2": 2.52}, {"member": "Fe_W–H_ad", "note": "Its reservoir is a metal that HSE06 suits poorly. At the charge 0, r²SCAN+rVV10 has another shape or spin than HSE06, and rev-vdW-DF2 starts from that.", "HSE06": 3.71, "r²SCAN+rVV10": 3.4, "rev-vdW-DF2": 2.98}, {"member": "Co_W–H_ad", "note": "Its reservoir is a metal that HSE06 suits poorly. At the charge 0, r²SCAN+rVV10 has another shape or spin than HSE06, and rev-vdW-DF2 starts from that.", "HSE06": 3.96, "r²SCAN+rVV10": 3.57, "rev-vdW-DF2": 3.48}, {"member": "Ni_W–H_ad", "note": "Its reservoir is a metal that HSE06 suits poorly. At the charge 0, r²SCAN+rVV10 has another shape or spin than HSE06, and rev-vdW-DF2 starts from that.", "HSE06": 4.28, "r²SCAN+rVV10": 4.01, "rev-vdW-DF2": 4.01}, {"member": "Cu_W–H_ad", "HSE06": 5.7, "r²SCAN+rVV10": 5.29, "rev-vdW-DF2": 5.46}, {"member": "Zn_W–H_ad", "HSE06": 5.19, "r²SCAN+rVV10": 4.81, "rev-vdW-DF2": 4.99}, {"member": "Y_W–H_ad", "note": "At the charge 0 the same atoms were 0.4 eV lower as another defect, in HSE06, which isn't counted.", "HSE06": 1.37, "r²SCAN+rVV10": 0.96, "rev-vdW-DF2": 1.14}, {"member": "Zr_W–H_ad", "note": "At the charge 0 the same atoms were 0.4 eV lower as another defect, in HSE06, which isn't counted.", "HSE06": -0.17, "r²SCAN+rVV10": -0.34, "rev-vdW-DF2": -0.07}, {"member": "Nb_W–H_ad", "note": "At the charge 0 the same atoms were 0.3 eV lower as another defect, in HSE06, which isn't counted.", "HSE06": -0.42, "r²SCAN+rVV10": -0.38, "rev-vdW-DF2": -0.16}, {"member": "Mo_W–H_ad", "HSE06": 1.48, "r²SCAN+rVV10": 1.41, "rev-vdW-DF2": 1.5}, {"member": "Ru_W–H_ad", "note": "Its reservoir is a metal that HSE06 suits poorly.", "HSE06": 2.96, "r²SCAN+rVV10": 3.1, "rev-vdW-DF2": 3.12}, {"member": "Pd_W–H_ad", "note": "Its reservoir is a metal that HSE06 suits poorly.", "HSE06": 4.75, "r²SCAN+rVV10": 4.6, "rev-vdW-DF2": 4.54}, {"member": "Sn_W–H_ad", "note": "At the charge 0 the same atoms were 0.1 eV lower as another defect, in HSE06, which isn't counted.", "HSE06": 5.89, "r²SCAN+rVV10": 5.52, "rev-vdW-DF2": 5.57}, {"member": "Sb_W–H_ad", "HSE06": 6.29, "r²SCAN+rVV10": 5.99, "rev-vdW-DF2": 5.92}, {"member": "Hf_W–H_ad", "note": "At the charge 0 the same atoms were 0.4 eV lower as another defect, in HSE06, which isn't counted.", "HSE06": -0.03, "r²SCAN+rVV10": -0.26, "rev-vdW-DF2": 0.04}, {"member": "Ta_W–H_ad", "note": "At the charge 0 the same atoms were 0.3 eV lower as another defect, in HSE06, which isn't counted.", "HSE06": -0.31, "r²SCAN+rVV10": -0.27, "rev-vdW-DF2": -0.05}], "agreement": {"margin": 0.1, "all methods": {"on_each_member's_sign": {"agree": 19, "disagree": 0, "too_close_to_tell": 4}, "on_each_pair's_order": {"agree": 240, "disagree": 2, "too_close_to_tell": 11}}, "r²SCAN+rVV10 against HSE06": {"on_each_member's_sign": {"agree": 21, "disagree": 0, "too_close_to_tell": 2}, "on_each_pair's_order": {"agree": 243, "disagree": 1, "too_close_to_tell": 9}, "mean_difference": -0.26, "mean_absolute_difference_as_percent_of_the_mean_size": 9.7, "mean_absolute_difference_in_changes_between_members_as_percent_of_their_mean_size": 8.3}, "rev-vdW-DF2 against HSE06": {"on_each_member's_sign": {"agree": 19, "disagree": 0, "too_close_to_tell": 4}, "on_each_pair's_order": {"agree": 242, "disagree": 1, "too_close_to_tell": 10}, "mean_difference": -0.176, "mean_absolute_difference_as_percent_of_the_mean_size": 9.3, "mean_absolute_difference_in_changes_between_members_as_percent_of_their_mean_size": 11.9}}}, {"quantity": "the (+1/0) level, in eV above the middle of each method's own gap", "methods_and_checks": ["Plane-wave DFT, of single defects or pairs in free-standing monolayers, in cells of 72 to 252 sites at Γ, with no spin–orbit coupling. Each charge's lowest shape and spin was searched for, and charged cells are corrected to a lone defect. HSE06, r²SCAN+rVV10 and rev-vdW-DF2 are relaxed on their own lattices. The screened hybrid, whose exact exchange follows the sheet's screening, is a single point on HSE06's structure. X_Y is X on a site of Y, v a vacancy, ad an adatom and i an interstitial. The levels missed their lab check, by about 15% of the gap against 12 that were measured on substrates, and ordered those no better than chance. HSE06's type of doping was right in 24 of 26 cases. No formation energy was checked against a measurement."], "members": [{"member": "v_W–H_ad", "note": "HSE06's gap is 2.36 eV.", "HSE06": -0.88, "screened hybrid": -0.85, "r²SCAN+rVV10": -0.82, "rev-vdW-DF2": -0.8}, {"member": "Al_W–H_ad", "note": "HSE06's gap is 2.36 eV.", "HSE06": -1.03, "screened hybrid": -1.01, "r²SCAN+rVV10": -1.0, "rev-vdW-DF2": -0.98}, {"member": "Si_W–H_ad", "note": "HSE06's gap is 2.36 eV.", "HSE06": -0.91, "screened hybrid": -0.87, "r²SCAN+rVV10": -0.88, "rev-vdW-DF2": -0.92}, {"member": "Sc_W–H_ad", "note": "HSE06's gap is 2.36 eV. At the charge +1 the same atoms were 0.4 eV lower as another defect, in r²SCAN+rVV10's rough search, which isn't counted. At the charge 0 the same atoms were 0.4 eV lower as another defect, in HSE06, which isn't counted.", "HSE06": -1.11, "screened hybrid": -1.09, "r²SCAN+rVV10": -1.08, "rev-vdW-DF2": -1.11}, {"member": "Ti_W–H_ad", "note": "HSE06's gap is 2.36 eV. The defect overlaps its images, so this value depends on the cell's size. In r²SCAN+rVV10 it moves by -0.13 eV from Γ to the zone's boundary. At the charge +1 the same atoms were 0.4 eV lower as another defect, in r²SCAN+rVV10's rough search, which isn't counted. At the charge 0 the same atoms were 0.3 eV lower as another defect, in HSE06, which isn't counted.", "HSE06": -1.26, "screened hybrid": -1.23, "r²SCAN+rVV10": -1.16, "rev-vdW-DF2": -1.16}, {"member": "V_W–H_ad", "note": "HSE06's gap is 2.36 eV. At the charge +1 the same atoms were 0.2 eV lower as another defect, in r²SCAN+rVV10's rough search, which isn't counted. At the charge 0 the same atoms were 0.1 eV lower as another defect, in HSE06, which isn't counted.", "HSE06": -1.4, "screened hybrid": -1.37}, {"member": "Cr_W–H_ad", "note": "HSE06's gap is 2.36 eV.", "HSE06": -1.02, "screened hybrid": -0.92, "r²SCAN+rVV10": -0.8, "rev-vdW-DF2": -0.54}, {"member": "Mn_W–H_ad", "note": "HSE06's gap is 2.36 eV.", "HSE06": -0.62, "screened hybrid": -0.58, "r²SCAN+rVV10": -0.56, "rev-vdW-DF2": -0.45}, {"member": "Fe_W–H_ad", "note": "HSE06's gap is 2.36 eV. At the charge +1, r²SCAN+rVV10 has another shape or spin than HSE06, and rev-vdW-DF2 starts from that. At the charge 0, r²SCAN+rVV10 has another shape or spin than HSE06, and rev-vdW-DF2 starts from that.", "HSE06": -0.74, "screened hybrid": -0.7, "r²SCAN+rVV10": -0.63, "rev-vdW-DF2": -0.47}, {"member": "Co_W–H_ad", "note": "HSE06's gap is 2.36 eV. At the charge 0, r²SCAN+rVV10 has another shape or spin than HSE06, and rev-vdW-DF2 starts from that.", "HSE06": -0.75, "screened hybrid": -0.68, "r²SCAN+rVV10": -0.65, "rev-vdW-DF2": -0.6}, {"member": "Ni_W–H_ad", "note": "HSE06's gap is 2.36 eV. At the charge 0, r²SCAN+rVV10 has another shape or spin than HSE06, and rev-vdW-DF2 starts from that.", "HSE06": -0.68, "screened hybrid": -0.54, "r²SCAN+rVV10": -0.63, "rev-vdW-DF2": -0.7}, {"member": "Cu_W–H_ad", "note": "HSE06's gap is 2.36 eV.", "HSE06": -0.78, "screened hybrid": -0.75, "r²SCAN+rVV10": -0.72, "rev-vdW-DF2": -0.67}, {"member": "Zn_W–H_ad", "note": "HSE06's gap is 2.36 eV.", "HSE06": -0.88, "screened hybrid": -0.86, "r²SCAN+rVV10": -0.83, "rev-vdW-DF2": -0.79}, {"member": "Y_W–H_ad", "note": "HSE06's gap is 2.36 eV. At the charge +1 the same atoms were 0.4 eV lower as another defect, in r²SCAN+rVV10's rough search, which isn't counted. At the charge 0 the same atoms were 0.4 eV lower as another defect, in HSE06, which isn't counted.", "HSE06": -1.14, "screened hybrid": -1.11, "r²SCAN+rVV10": -1.09, "rev-vdW-DF2": -1.12}, {"member": "Zr_W–H_ad", "note": "HSE06's gap is 2.36 eV. The defect overlaps its images, so this value depends on the cell's size. In r²SCAN+rVV10 it moves by -0.13 eV from Γ to the zone's boundary. At the charge +1 the same atoms were 0.5 eV lower as another defect, in r²SCAN+rVV10's rough search, which isn't counted. At the charge 0 the same atoms were 0.4 eV lower as another defect, in HSE06, which isn't counted.", "HSE06": -1.32, "screened hybrid": -1.29, "r²SCAN+rVV10": -1.21}, {"member": "Nb_W–H_ad", "note": "No such level was found in or near the gap."}, {"member": "Mo_W–H_ad", "note": "HSE06's gap is 2.36 eV. At the charge +1 the same atoms were 0.2 eV lower as another defect, in r²SCAN+rVV10's rough search, which isn't counted.", "HSE06": -0.1, "screened hybrid": -0.12, "r²SCAN+rVV10": -0.11, "rev-vdW-DF2": -0.13}, {"member": "Ru_W–H_ad", "note": "HSE06's gap is 2.36 eV.", "HSE06": -0.2, "screened hybrid": -0.17, "r²SCAN+rVV10": -0.17, "rev-vdW-DF2": -0.15}, {"member": "Pd_W–H_ad", "note": "HSE06's gap is 2.36 eV.", "HSE06": -0.55, "screened hybrid": -0.53, "r²SCAN+rVV10": -0.55, "rev-vdW-DF2": -0.6}, {"member": "Sn_W–H_ad", "note": "HSE06's gap is 2.36 eV. At the charge +1, r²SCAN+rVV10 has another shape or spin than HSE06, and rev-vdW-DF2 starts from that. At the charge 0 the same atoms were 0.1 eV lower as another defect, in HSE06, which isn't counted.", "HSE06": -0.82, "screened hybrid": -0.8, "r²SCAN+rVV10": -0.79, "rev-vdW-DF2": -0.87}, {"member": "Sb_W–H_ad", "note": "HSE06's gap is 2.36 eV.", "HSE06": -0.96, "screened hybrid": -0.92, "r²SCAN+rVV10": -0.89, "rev-vdW-DF2": -0.92}, {"member": "Hf_W–H_ad", "note": "HSE06's gap is 2.36 eV. The defect overlaps its images, so this value depends on the cell's size. In r²SCAN+rVV10 it moves by -0.12 eV from Γ to the zone's boundary. At the charge +1 the same atoms were 0.5 eV lower as another defect, in r²SCAN+rVV10's rough search, which isn't counted. At the charge 0 the same atoms were 0.4 eV lower as another defect, in HSE06, which isn't counted.", "HSE06": -1.33, "screened hybrid": -1.29, "r²SCAN+rVV10": -1.2}, {"member": "Ta_W–H_ad", "note": "No such level was found in or near the gap."}], "agreement": {"margin": 0.1, "all methods": {"on_each_member's_sign": {"agree": 20, "disagree": 0, "too_close_to_tell": 1}, "on_each_pair's_order": {"agree": 153, "disagree": 8, "too_close_to_tell": 49}}, "screened hybrid against HSE06": {"on_each_member's_sign": {"agree": 20, "disagree": 0, "too_close_to_tell": 1}, "on_each_pair's_order": {"agree": 170, "disagree": 0, "too_close_to_tell": 40}, "mean_difference": 0.0381, "mean_absolute_difference_as_percent_of_the_mean_size": 4.5, "mean_absolute_difference_in_changes_between_members_as_percent_of_their_mean_size": 7.8}, "r²SCAN+rVV10 against HSE06": {"on_each_member's_sign": {"agree": 19, "disagree": 0, "too_close_to_tell": 1}, "on_each_pair's_order": {"agree": 144, "disagree": 0, "too_close_to_tell": 46}, "mean_difference": 0.0655, "mean_absolute_difference_as_percent_of_the_mean_size": 7.8, "mean_absolute_difference_in_changes_between_members_as_percent_of_their_mean_size": 15.1}, "rev-vdW-DF2 against HSE06": {"on_each_member's_sign": {"agree": 17, "disagree": 0, "too_close_to_tell": 1}, "on_each_pair's_order": {"agree": 103, "disagree": 7, "too_close_to_tell": 43}, "mean_difference": 0.0806, "mean_absolute_difference_as_percent_of_the_mean_size": 12.3, "mean_absolute_difference_in_changes_between_members_as_percent_of_their_mean_size": 40.0}}}, {"quantity": "the (0/-1) level, in eV above the middle of each method's own gap", "methods_and_checks": ["Plane-wave DFT, of single defects or pairs in free-standing monolayers, in cells of 72 to 252 sites at Γ, with no spin–orbit coupling. Each charge's lowest shape and spin was searched for, and charged cells are corrected to a lone defect. HSE06, r²SCAN+rVV10 and rev-vdW-DF2 are relaxed on their own lattices. The screened hybrid, whose exact exchange follows the sheet's screening, is a single point on HSE06's structure. X_Y is X on a site of Y, v a vacancy, ad an adatom and i an interstitial. The levels missed their lab check, by about 15% of the gap against 12 that were measured on substrates, and ordered those no better than chance. HSE06's type of doping was right in 24 of 26 cases. No formation energy was checked against a measurement."], "members": [{"member": "v_W–H_ad", "note": "HSE06's gap is 2.36 eV. At the charge -1, r²SCAN+rVV10 has another shape or spin than HSE06, and rev-vdW-DF2 starts from that.", "HSE06": 0.14, "screened hybrid": 0.16, "r²SCAN+rVV10": 0.17, "rev-vdW-DF2": 0.17}, {"member": "Al_W–H_ad", "note": "HSE06's gap is 2.36 eV.", "HSE06": 0.14, "screened hybrid": 0.17, "r²SCAN+rVV10": 0.17, "rev-vdW-DF2": 0.1}, {"member": "Si_W–H_ad", "note": "HSE06's gap is 2.36 eV.", "HSE06": -0.03, "screened hybrid": 0.0, "r²SCAN+rVV10": 0.04, "rev-vdW-DF2": 0.02}, {"member": "Sc_W–H_ad", "note": "HSE06's gap is 2.36 eV. At the charge 0 the same atoms were 0.4 eV lower as another defect, in HSE06, which isn't counted. At the charge -1 the same atoms were 0.4 eV lower as another defect, in r²SCAN+rVV10's rough search, which isn't counted.", "HSE06": -0.15, "screened hybrid": -0.13, "r²SCAN+rVV10": -0.09, "rev-vdW-DF2": -0.1}, {"member": "Ti_W–H_ad", "note": "HSE06's gap is 2.36 eV. At the charge 0 the same atoms were 0.3 eV lower as another defect, in HSE06, which isn't counted. At the charge -1 the same atoms were 0.4 eV lower as another defect, in r²SCAN+rVV10's rough search, which isn't counted.", "HSE06": -0.31, "screened hybrid": -0.29, "r²SCAN+rVV10": -0.24, "rev-vdW-DF2": -0.28}, {"member": "V_W–H_ad", "note": "HSE06's gap is 2.36 eV. At the charge 0 the same atoms were 0.1 eV lower as another defect, in HSE06, which isn't counted.", "HSE06": 0.64, "screened hybrid": 0.75, "r²SCAN+rVV10": 0.82, "rev-vdW-DF2": 0.89}, {"member": "Cr_W–H_ad", "note": "HSE06's gap is 2.36 eV.", "HSE06": 0.56, "screened hybrid": 0.66, "r²SCAN+rVV10": 0.73, "rev-vdW-DF2": 0.9}, {"member": "Mn_W–H_ad", "note": "HSE06's gap is 2.36 eV.", "HSE06": 0.39, "screened hybrid": 0.43, "r²SCAN+rVV10": 0.45, "rev-vdW-DF2": 0.57}, {"member": "Fe_W–H_ad", "note": "HSE06's gap is 2.36 eV. At the charge 0, r²SCAN+rVV10 has another shape or spin than HSE06, and rev-vdW-DF2 starts from that. At the charge -1, r²SCAN+rVV10 has another shape or spin than HSE06, and rev-vdW-DF2 starts from that.", "HSE06": 0.25, "screened hybrid": 0.31, "r²SCAN+rVV10": 0.41, "rev-vdW-DF2": 0.54}, {"member": "Co_W–H_ad", "note": "HSE06's gap is 2.36 eV. At the charge 0, r²SCAN+rVV10 has another shape or spin than HSE06, and rev-vdW-DF2 starts from that.", "HSE06": 0.35, "screened hybrid": 0.39, "r²SCAN+rVV10": 0.41, "rev-vdW-DF2": 0.36}, {"member": "Ni_W–H_ad", "note": "HSE06's gap is 2.36 eV. At the charge 0, r²SCAN+rVV10 has another shape or spin than HSE06, and rev-vdW-DF2 starts from that.", "HSE06": 0.32, "screened hybrid": 0.23, "r²SCAN+rVV10": 0.32, "rev-vdW-DF2": 0.29}, {"member": "Cu_W–H_ad", "note": "HSE06's gap is 2.36 eV.", "HSE06": 0.33, "screened hybrid": 0.35, "r²SCAN+rVV10": 0.33, "rev-vdW-DF2": 0.22}, {"member": "Zn_W–H_ad", "note": "HSE06's gap is 2.36 eV.", "HSE06": 0.22, "screened hybrid": 0.24, "r²SCAN+rVV10": 0.22, "rev-vdW-DF2": 0.12}, {"member": "Y_W–H_ad", "note": "HSE06's gap is 2.36 eV. At the charge 0 the same atoms were 0.4 eV lower as another defect, in HSE06, which isn't counted. At the charge -1 the same atoms were 0.4 eV lower as another defect, in r²SCAN+rVV10's rough search, which isn't counted.", "HSE06": -0.2, "screened hybrid": -0.17, "r²SCAN+rVV10": -0.12, "rev-vdW-DF2": -0.12}, {"member": "Zr_W–H_ad", "note": "HSE06's gap is 2.36 eV. At the charge 0 the same atoms were 0.4 eV lower as another defect, in HSE06, which isn't counted. At the charge -1 the same atoms were 0.4 eV lower as another defect, in r²SCAN+rVV10's rough search, which isn't counted.", "HSE06": -0.36, "screened hybrid": -0.33, "r²SCAN+rVV10": -0.28, "rev-vdW-DF2": -0.32}, {"member": "Nb_W–H_ad", "note": "HSE06's gap is 2.36 eV. At the charge 0 the same atoms were 0.3 eV lower as another defect, in HSE06, which isn't counted.", "HSE06": 1.18, "screened hybrid": 1.13, "r²SCAN+rVV10": 1.12, "rev-vdW-DF2": 1.07}, {"member": "Mo_W–H_ad", "note": "HSE06's gap is 2.36 eV.", "HSE06": 0.89, "screened hybrid": 0.91, "r²SCAN+rVV10": 0.87, "rev-vdW-DF2": 0.69}, {"member": "Ru_W–H_ad", "note": "HSE06's gap is 2.36 eV.", "HSE06": 0.69, "screened hybrid": 0.74, "r²SCAN+rVV10": 0.73, "rev-vdW-DF2": 0.67}, {"member": "Pd_W–H_ad", "note": "HSE06's gap is 2.36 eV.", "HSE06": 0.45, "screened hybrid": 0.47, "r²SCAN+rVV10": 0.47, "rev-vdW-DF2": 0.43}, {"member": "Sn_W–H_ad", "note": "HSE06's gap is 2.36 eV. At the charge 0 the same atoms were 0.1 eV lower as another defect, in HSE06, which isn't counted. At the charge -1 the same atoms were 0.2 eV lower as another defect, in r²SCAN+rVV10's rough search, which isn't counted.", "HSE06": 0.02, "screened hybrid": 0.05, "r²SCAN+rVV10": 0.05, "rev-vdW-DF2": 0.02}, {"member": "Sb_W–H_ad", "note": "HSE06's gap is 2.36 eV.", "HSE06": 0.44, "screened hybrid": 0.45, "r²SCAN+rVV10": 0.44, "rev-vdW-DF2": 0.29}, {"member": "Hf_W–H_ad", "note": "HSE06's gap is 2.36 eV. At the charge 0 the same atoms were 0.4 eV lower as another defect, in HSE06, which isn't counted. At the charge -1 the same atoms were 0.5 eV lower as another defect, in r²SCAN+rVV10's rough search, which isn't counted.", "HSE06": -0.34, "screened hybrid": -0.31, "r²SCAN+rVV10": -0.27, "rev-vdW-DF2": -0.3}, {"member": "Ta_W–H_ad", "note": "HSE06's gap is 2.36 eV. At the charge 0 the same atoms were 0.3 eV lower as another defect, in HSE06, which isn't counted. At the charge -1 the same atoms were 0.2 eV lower as another defect, in r²SCAN+rVV10's rough search, which isn't counted.", "HSE06": 1.16, "screened hybrid": 1.12, "r²SCAN+rVV10": 1.1, "rev-vdW-DF2": 1.05}], "agreement": {"margin": 0.1, "all methods": {"on_each_member's_sign": {"agree": 19, "disagree": 0, "too_close_to_tell": 4}, "on_each_pair's_order": {"agree": 208, "disagree": 5, "too_close_to_tell": 40}}, "screened hybrid against HSE06": {"on_each_member's_sign": {"agree": 21, "disagree": 0, "too_close_to_tell": 2}, "on_each_pair's_order": {"agree": 222, "disagree": 0, "too_close_to_tell": 31}, "mean_difference": 0.0239, "mean_absolute_difference_as_percent_of_the_mean_size": 9.5, "mean_absolute_difference_in_changes_between_members_as_percent_of_their_mean_size": 8.4}, "r²SCAN+rVV10 against HSE06": {"on_each_member's_sign": {"agree": 20, "disagree": 0, "too_close_to_tell": 3}, "on_each_pair's_order": {"agree": 221, "disagree": 0, "too_close_to_tell": 32}, "mean_difference": 0.0465, "mean_absolute_difference_as_percent_of_the_mean_size": 14.1, "mean_absolute_difference_in_changes_between_members_as_percent_of_their_mean_size": 14.1}, "rev-vdW-DF2 against HSE06": {"on_each_member's_sign": {"agree": 19, "disagree": 0, "too_close_to_tell": 4}, "on_each_pair's_order": {"agree": 210, "disagree": 5, "too_close_to_tell": 38}, "mean_difference": 0.0217, "mean_absolute_difference_as_percent_of_the_mean_size": 23.8, "mean_absolute_difference_in_changes_between_members_as_percent_of_their_mean_size": 30.3}}}]}